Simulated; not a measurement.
{"property": "hyperfine couplings of a paramagnetic defect, as ESR and ENDOR would see them", "host": "α-Al₂O₃", "formula": "Al2O3", "defect": "N on a site of O next to a vacancy of Al", "symbol": "N_O–v_Al", "charge": -1, "spin_S": "1/2", "method": "Every coupling is calculated by DFT, and not measured, in the plane-wave PAW program VASP 6.6.1 (a patched build), with the tensors as in Szász, Hornos, Marsman and Gali (Phys. Rev. B 88, 075202). Each is under its method's name: the screened hybrid HSE06; DD-PBE0, an unscreened hybrid with a share of 1/ε∞ = 0.322 of exact exchange (with ε∞ from r²SCAN in our DFT code); the meta-GGA r²SCAN; or the GGA PBEsol. With less exact exchange a trapped carrier tends to spread further. The cell has 190 sites, on r²SCAN's lattice from our DFT code, with the Γ point alone, a cutoff of 400 eV and the PAW files Al_GW, N and O. The starting structure and the spin came from an earlier search over sites, shapes and spins, in r²SCAN and HSE06 in our DFT code. HSE06 relaxed it at that spin, aiming at forces under 0.05 eV/Å. Each method was then made self-consistent at that one structure and spin, from HSE06's orbitals. The contact term includes VASP's perturbative term for the core's polarisation at N and O, which VASP finds with a GGA's potential in every method. It leaves out the frozen core's polarisation at Al. The calculation is scalar-relativistic, with no spin–orbit coupling, and so has no g shift and no orbital term. It has no vibrations either. Nuclear spins, moments and abundances are from EasySpin's table, after Stone (IAEA INDC(NDS)-0658 and 0650).", "lab_check": "For nuclei other than transition-metal guests' own, the method passed its check against 73 measured couplings of 45 centres: HSE06's median error in a coupling's size was 7%, with 65 within 30%. DD-PBE0's was 7%, r²SCAN's 10% and PBEsol's 19%. HSE06's median error in 16 measured quadrupole couplings' sizes was 8%, and 58 of 71 centres had the point group of their source's model. Signs weren't checked, and many of the measured values were read from abstracts or from others' tables. Another 8 measured centres have no finished calculation.", "known_error": "In tests in HSE06 on a few centres, the largest coupling of the atom with the most spin changed by up to 7% in a cell twice as large (5 centres, in SiC, AlN, Si₃N₄ and HfO₂), by up to 3% with a higher cutoff and finer grids (9 centres), and by under 1% when relaxed further (10). In the first two of those tests, weaker couplings changed by up to 11% and 6%. All of those were at the Γ point. For five more centres in smaller cells of InGaZnO₄, In₂O₃ and ZnO, three of them at a mean-value point, the higher cutoff and finer grids changed none by over 4%. In narrower gaps the spin reaches further, and the errors are larger: for Se⁺ in Si, in PBEsol, 512 sites on a mesh changed the nearest Si's coupling by about 20%, and a weaker one by over a factor of two. Each PAW file was tested on a few small radicals or free ions, against all-electron X2C in PySCF in the same functional, with the coupling's operator by our own code. Each isotope below has VASP's error in a for the worst test with s-like spin, and for the worst with pure p or d spin, whose a comes from polarisation alone, where there was such a test. Those errors are percentages of the all-electron HSE06 value, and a positive one lies on the side away from zero. With p or d spin, much of r²SCAN's and PBEsol's difference from HSE06 in a is this error in the core's treatment, so b and the atoms' spins compare the functionals more fairly. The field gradients weren't tested in that way. Quadrupole couplings of B, Zn, Ga, Ge and In may be somewhat off. Searching 61 defects again, with three times the random moves, found a lower state at 7 of their 183 stable charges (4%).", "definitions": "Couplings are for H = S·A·I, with the state's whole spin S, and include the sign of the isotope's magnetic moment. The isotropic part a is the contact term. The axial part b is half of the dipolar principal value of largest size, so an axial tensor has a + 2b along its axis and a − b across it. At g = 2, 28.0 MHz splits a line by 1 mT. Vzz is the electric field gradient's principal value of largest size, and η is |Vxx − Vyy|/|Vzz|. In the methods other than HSE06, b and Vzz are from the principal values whose axes lie nearest to HSE06's. An atom's spin is the net spin, in electrons, of all the space that is nearer to it than to any other atom, so a vacancy's is shared among its neighbours. The parts by angular momentum are those within its PAW sphere, which misses much of a diffuse orbital and can take in some of a neighbour's. Places are in Å from the defect's middle. They and the axes are in the Cartesian frame of the primitive cell below. A small v is a vacancy.", "notes": ["The quadrupole coupling of Al may be somewhat too small, through its PAW file."], "structure_in_HSE06": {"in_words": "One N lies 0.84 Å from a 4-fold site of O, with 1 O at 1.42 Å and 2 Al at 2.00 to 2.01 Å. A 6-fold site of Al is empty, 1.62 Å from the N.", "atoms_as_element_x_y_z_spin": ["N -0.22 -0.78 0.09 0.84", "O 0.68 -0.71 -1.01 0.08", "O -0.54 2.39 0.80 0.01", "Al 0.35 -2.00 1.57 0.00", "Al -2.06 -0.50 -0.68 0.00", "O 2.05 0.60 0.85 0.01", "O 0.97 2.06 -1.54 0.00", "O -1.36 0.82 -1.61 0.00", "O -1.48 -2.13 -1.47 0.03", "Al 0.12 0.89 -2.65 0.00", "Al 0.22 3.33 -0.56 0.00"]}, "spin_on_all_atoms_by_element": {"HSE06": {"Al": 0.01, "N": 0.84, "O": 0.15}, "DD-PBE0": {"Al": 0.01, "N": 0.85, "O": 0.14}, "r²SCAN": {"Al": 0.01, "N": 0.82, "O": 0.17}, "PBEsol": {"Al": 0.02, "N": 0.77, "O": 0.21}}, "isotopes": {"¹⁴N": {"I": "1", "γ/2π_MHz/T": 3.078, "Q_barn": 0.02044, "natural_abundance_percent": 99.632, "tests_on_radicals": {"with s-like spin": {"all_electron_a_in_HSE06_MHz": 127, "VASP's_error_percent": {"HSE06": 2, "r²SCAN": 13, "PBEsol": 5}}, "with pure p spin": {"all_electron_a_in_HSE06_MHz": 26.2, "VASP's_error_percent": {"HSE06": 6, "r²SCAN": 67, "PBEsol": 22}}, "VASP's_error_in_b_in_HSE06_percent": 3}}, "¹⁷O": {"I": "5/2", "γ/2π_MHz/T": -5.774, "Q_barn": -0.0256, "natural_abundance_percent": 0.038, "tests_on_radicals": {"with s-like spin": {"all_electron_a_in_HSE06_MHz": -275, "VASP's_error_percent": {"HSE06": 3, "r²SCAN": 15, "PBEsol": 6}}, "with pure p spin": {"all_electron_a_in_HSE06_MHz": -58.8, "VASP's_error_percent": {"HSE06": 5, "r²SCAN": 69, "PBEsol": 19}}, "VASP's_error_in_b_in_HSE06_percent": 2}}, "²⁷Al": {"I": "5/2", "γ/2π_MHz/T": 11.103, "Q_barn": 0.1466, "natural_abundance_percent": 100.0, "tests_on_radicals": {"with s-like spin": {"all_electron_a_in_HSE06_MHz": 640, "VASP's_error_percent": {"HSE06": -1, "r²SCAN": -5, "PBEsol": 0}}, "with pure p spin": {"all_electron_a_in_HSE06_MHz": -118, "VASP's_error_percent": {"HSE06": 4, "r²SCAN": 11, "PBEsol": -4}}, "VASP's_error_in_b_in_HSE06_percent": 0}}}, "about_the_shells": "No symmetry was imposed on the runs. The approximate point group has those of the crystal's operations that keep the nearby atoms within 0.07 Å (0.2 Å in a flexible network, if its bonds match), and the main spins and their couplings within 15%, in HSE06 or on a mesh if one was run. Spins and tensors are averaged over it, since the supercell and its k-point often have less symmetry than the defect. Where they split like nuclei by more than that, the group found is too low. A shell is the nuclei of one element that lie about as far from the defect's middle and whose principal values match within about 5% of the largest, by symmetry or by chance. Its values are their mean, and its place, neighbours and axis are those of one of them. Only the defect's own atoms, those with the most spin and the most strongly coupled are given, and none that lies nearly as close to the defect's image in the next cell. The values are for one frozen structure, whose spin can be gathered on fewer atoms than ESR finds. A real centre that hops or tunnels between like distortions shows their average, and one on another of the host's sites may differ.", "approximate_point_group": "C1", "shells": [{"nucleus": "¹⁴N", "count": 1, "role": "the defect's own and the one with the most spin in HSE06", "place_Å": "-0.22 -0.78 0.09", "neighbours": "1 O at 1.42 Å and 2 Al at 2.00 to 2.01 Å", "spin_on_each_atom": {"HSE06": 0.836, "DD-PBE0": 0.849, "r²SCAN": 0.824, "PBEsol": 0.768}, "spin_in_its_sphere_in_HSE06": {"s": 0.027, "p": 0.566}, "isotropic_a_MHz": {"HSE06": 45.2, "DD-PBE0": 49.1, "r²SCAN": 72.0, "PBEsol": 30.9}, "core's_part_of_a_in_HSE06_MHz": -43.4, "axial_b_MHz": {"HSE06": 43.7, "DD-PBE0": 44.2, "r²SCAN": 44.2, "PBEsol": 39.8}, "principal_values_in_HSE06_MHz": [133, 2.35, 0.71], "axis_of_b_in_HSE06": "0.26 0.91 0.32", "quadrupole_coupling_eQVzz/h_MHz": {"HSE06": -7.43, "DD-PBE0": -7.51, "r²SCAN": -7.49, "PBEsol": -6.96}, "η_in_HSE06": 0.64}, {"nucleus": "¹⁷O", "count": 1, "place_Å": "0.68 -0.71 -1.01", "from_the_nearest_atom_with_the_most_spin_Å": 1.42, "neighbours": "1 N at 1.42 Å and 2 Al at 1.92 to 2.00 Å", "spin_on_each_atom": {"HSE06": 0.082, "DD-PBE0": 0.076, "r²SCAN": 0.086, "PBEsol": 0.101}, "spin_in_its_sphere_in_HSE06": {"s": 0.001, "p": 0.058}, "isotropic_a_MHz": {"HSE06": -10.6, "DD-PBE0": -11.5, "r²SCAN": -20.4, "PBEsol": -4.82}, "core's_part_of_a_in_HSE06_MHz": 11.2, "axial_b_MHz": {"HSE06": -17.4, "DD-PBE0": -16.9, "r²SCAN": -17.1, "PBEsol": -19.3}, "principal_values_in_HSE06_MHz": [-45.3, 8.69, 4.91], "axis_of_b_in_HSE06": "0.18 0.96 0.21", "quadrupole_coupling_eQVzz/h_MHz": {"HSE06": -12.5, "DD-PBE0": -12.7, "r²SCAN": -12.5, "PBEsol": -11.6}, "η_in_HSE06": 0.35}, {"nucleus": "²⁷Al", "count": 1, "place_Å": "0.16 -2.05 -2.29", "from_the_nearest_atom_with_the_most_spin_Å": 2.72, "neighbours": "6 O at 1.84 to 1.96 Å", "spin_on_each_atom": {"HSE06": 0.009, "DD-PBE0": 0.008, "r²SCAN": 0.009, "PBEsol": 0.011}, "spin_in_its_sphere_in_HSE06": {"s": 0.004, "p": 0.004, "d": 0.001}, "isotropic_a_MHz": {"HSE06": 32.6, "DD-PBE0": 31.2, "r²SCAN": 34.4, "PBEsol": 39.0}, "axial_b_MHz": {"HSE06": 2.54, "DD-PBE0": 2.45, "r²SCAN": 2.57, "PBEsol": 2.86}, "principal_values_in_HSE06_MHz": [37.7, 30.4, 29.8], "axis_of_b_in_HSE06": "0.18 0.64 0.75", "quadrupole_coupling_eQVzz/h_MHz": {"HSE06": 3.38, "DD-PBE0": 3.39, "r²SCAN": 3.22, "PBEsol": 3.31}, "η_in_HSE06": 0.72}, {"nucleus": "²⁷Al", "count": 1, "place_Å": "0.35 -2.00 1.57", "from_the_nearest_atom_with_the_most_spin_Å": 2.0, "neighbours": "5 O at 1.82 to 2.02 Å and 1 N at 2.00 Å", "spin_on_each_atom": {"HSE06": 0.0, "DD-PBE0": -0.001, "r²SCAN": -0.002, "PBEsol": 0.002}, "spin_in_its_sphere_in_HSE06": {"s": -0.002, "p": -0.003, "d": 0.001}, "isotropic_a_MHz": {"HSE06": -21.6, "DD-PBE0": -22.8, "r²SCAN": -23.7, "PBEsol": -18.4}, "axial_b_MHz": {"HSE06": 1.44, "DD-PBE0": 1.4, "r²SCAN": 1.28, "PBEsol": 1.5}, "principal_values_in_HSE06_MHz": [-23.5, -22.6, -18.7], "axis_of_b_in_HSE06": "0.31 -0.22 0.93", "quadrupole_coupling_eQVzz/h_MHz": {"HSE06": 3.33, "DD-PBE0": 3.35, "r²SCAN": 3.19, "PBEsol": 3.28}, "η_in_HSE06": 0.53}, {"nucleus": "²⁷Al", "count": 1, "place_Å": "-2.06 -0.50 -0.68", "from_the_nearest_atom_with_the_most_spin_Å": 2.01, "neighbours": "5 O at 1.76 to 2.10 Å and 1 N at 2.01 Å", "spin_on_each_atom": {"HSE06": -0.004, "DD-PBE0": -0.005, "r²SCAN": -0.006, "PBEsol": -0.003}, "spin_in_its_sphere_in_HSE06": {"s": -0.002, "p": -0.004}, "isotropic_a_MHz": {"HSE06": -20.4, "DD-PBE0": -21.1, "r²SCAN": -22.3, "PBEsol": -19.5}, "axial_b_MHz": {"HSE06": 0.8, "DD-PBE0": 0.78, "r²SCAN": 0.66, "PBEsol": 0.78}, "principal_values_in_HSE06_MHz": [-21.4, -21.0, -18.8], "axis_of_b_in_HSE06": "0.94 -0.30 0.14", "quadrupole_coupling_eQVzz/h_MHz": {"HSE06": 5.85, "DD-PBE0": 5.88, "r²SCAN": 5.64, "PBEsol": 5.8}, "η_in_HSE06": 0.27}, {"nucleus": "¹⁷O", "count": 1, "place_Å": "-1.48 -2.13 -1.47", "from_the_nearest_atom_with_the_most_spin_Å": 2.42, "neighbours": "4 Al at 1.84 to 1.94 Å", "spin_on_each_atom": {"HSE06": 0.026, "DD-PBE0": 0.025, "r²SCAN": 0.028, "PBEsol": 0.031}, "spin_in_its_sphere_in_HSE06": {"s": 0.002, "p": 0.02}, "isotropic_a_MHz": {"HSE06": -11.5, "DD-PBE0": -12.0, "r²SCAN": -12.9, "PBEsol": -9.37}, "core's_part_of_a_in_HSE06_MHz": 3.33, "axial_b_MHz": {"HSE06": -4.76, "DD-PBE0": -4.62, "r²SCAN": -5.24, "PBEsol": -5.38}, "principal_values_in_HSE06_MHz": [-21.0, -6.8, -6.61], "axis_of_b_in_HSE06": "0.42 0.43 0.80", "quadrupole_coupling_eQVzz/h_MHz": {"HSE06": 2.02, "DD-PBE0": 2.03, "r²SCAN": 1.92, "PBEsol": 1.85}, "η_in_HSE06": 0.68}, {"nucleus": "¹⁷O", "count": 1, "place_Å": "-0.49 -3.46 0.74", "from_the_nearest_atom_with_the_most_spin_Å": 2.78, "neighbours": "4 Al at 1.87 to 1.97 Å", "spin_on_each_atom": {"HSE06": 0.017, "DD-PBE0": 0.016, "r²SCAN": 0.018, "PBEsol": 0.021}, "spin_in_its_sphere_in_HSE06": {"s": 0.001, "p": 0.013}, "isotropic_a_MHz": {"HSE06": -7.8, "DD-PBE0": -7.93, "r²SCAN": -8.87, "PBEsol": -7.36}, "core's_part_of_a_in_HSE06_MHz": 2.17, "axial_b_MHz": {"HSE06": -3.09, "DD-PBE0": -2.98, "r²SCAN": -3.45, "PBEsol": -3.68}, "principal_values_in_HSE06_MHz": [-14.0, -4.72, -4.7], "axis_of_b_in_HSE06": "0.16 0.96 -0.24", "quadrupole_coupling_eQVzz/h_MHz": {"HSE06": 2.4, "DD-PBE0": 2.41, "r²SCAN": 2.3, "PBEsol": 2.23}, "η_in_HSE06": 0.58}, {"nucleus": "¹⁷O", "count": 1, "place_Å": "2.05 0.60 0.85", "from_the_nearest_atom_with_the_most_spin_Å": 2.76, "neighbours": "3 Al at 1.76 to 1.83 Å", "spin_on_each_atom": {"HSE06": 0.011, "DD-PBE0": 0.01, "r²SCAN": 0.014, "PBEsol": 0.02}, "spin_in_its_sphere_in_HSE06": {"p": 0.009}, "isotropic_a_MHz": {"HSE06": -2.83, "DD-PBE0": -2.78, "r²SCAN": -4.24, "PBEsol": -3.08}, "core's_part_of_a_in_HSE06_MHz": 1.43, "axial_b_MHz": {"HSE06": -2.06, "DD-PBE0": -1.91, "r²SCAN": -2.6, "PBEsol": -3.22}, "principal_values_in_HSE06_MHz": [-6.95, -0.94, -0.61], "axis_of_b_in_HSE06": "0.97 0.22 -0.12", "quadrupole_coupling_eQVzz/h_MHz": {"HSE06": 3.09, "DD-PBE0": 3.12, "r²SCAN": 2.92, "PBEsol": 2.78}, "η_in_HSE06": 0.64}], "agreement_between_methods": {"about": "Each is against HSE06. The overlap is 1 − Σ|s − s′|/Σ(|s| + |s′|) over all atoms, and is 1 where their spins are the same. The counts and the mean are over the shells above that have a principal value of 5 MHz or more in HSE06, and the mean is of the changes' sizes, in the principal value whose axis lies nearest to that of HSE06's largest.", "DD-PBE0": {"overlap_of_the_atoms'_spins": 0.99, "shells_with_the_same_sign_of_a": "8 of 8", "same_strongest_shell": true, "mean_change_in_the_largest_principal_value_percent": 3}, "r²SCAN": {"overlap_of_the_atoms'_spins": 0.98, "shells_with_the_same_sign_of_a": "8 of 8", "same_strongest_shell": true, "mean_change_in_the_largest_principal_value_percent": 15}, "PBEsol": {"overlap_of_the_atoms'_spins": 0.93, "shells_with_the_same_sign_of_a": "8 of 8", "same_strongest_shell": true, "mean_change_in_the_largest_principal_value_percent": 13}}, "host_crystal": {"space_group": "R-3c", "primitive_cell_Å": ["-4.7596 0.0000 0.0000", "2.3798 -4.1219 0.0000", "-2.3798 1.3740 4.3321"], "supercell_matrix": [[-2, -3, -1], [0, 2, -1], [3, 0, -1]], "nearest_image_Å": 12.7}, "run_times": ["a rough start in PBEsol or PBEsol+U, an HSE06 relaxation, and the couplings in HSE06 and then in the three other methods, in VASP (189 atoms): 4,647 s on 16 vCPUs (AMD EPYC)."]}